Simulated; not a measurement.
{"step": "cyclo[C(CH)CHCHCHCH]* + O* → cyclo[C(C)CHCHCHCH]* + OH*", "face": "Rh(111)", "about": "Part of a network of reactions for the thermal atomic layer deposition of Rh on itself. The slab was cut from the crystal at rev-vdW-DF2's lattice (a = 3.811 Å), and is 6.6 Å thick, with its lowest 50% of atoms held. In rev-vdW-DF2's tests of this slab with Cl, CO and an adatom, a finer k-mesh than the energies' moved an energy of adsorption by up to 0.01 eV (0.6%), a wider cell (where the site was the same) by 0.04 eV (2.1%), and more held layers by 0.06 eV (3.0%), where the percentages are of those energies' mean size. The clean slab has no moment in rev-vdW-DF2, but r²SCAN+rVV10 has a magnetic state that is 3 meV an atom lower, which isn't used.", "method": "Plane-wave PAW DFT in our DFT code. rev-vdW-DF2 made the structures and vibrations, from starts that learned potentials proposed, and r²SCAN+rVV10, optB88-vdW and RPBE are single points on those structures. optB88-vdW is close kin to rev-vdW-DF2, so their agreement shows little, and RPBE has no dispersion, so it binds large fragments too weakly. A star marks what is adsorbed. Each fragment is alone in its cell on a clean face, where a film that grows is crowded and rough. Energies are electronic, with no zero-point energy unless they say so. The slab is Rh64, with its lowest 32 atoms held, in a cell of 1.01 nm² by 22.5 Å, with a dipole correction. Its k-mesh is 2×2 shifted for structures and 3×3 shifted for energies, which are extrapolated from a Gaussian smearing of 0.2 eV. Each energy had a search for lower electronic states. rev-vdW-DF2's also tested for a magnet, and the other methods have spin only where it found one. Wavenumbers are with the slab held still, so by the reduced mass the stretch of a bond to one of its atoms is too low, by up to about half where that atom is much the lighter. Reactants and products are each at their lowest found, and apart, from runs that aren't among those timed here. Atoms count as bonded within 1.22 times the sum of their covalent radii plus 0.1 Å, and hollows of different stacking aren't told apart.", "search": "The learned potential PET-MAD began 18 scans and 40 guesses with the bonds half made, and refined the lowest, which it also tried at 24 other places. Another learned potential climbed from 32 copies of the lowest tops. DFT tried 3 of the lowest paths, and a lower one may exist. Moves between sites and conformers are taken to be faster than the step. One calculator jumped between all these structures, which is the likely cause of any warning on its trajectory's energy.", "known_errors": ["Against 15 barriers of small molecules on Ru, Rh, Ir and NiAl, derived from measurements (three are those of functionals that match molecular beams, one of them RPBE), the mean absolute error was 0.41 eV (46% of the mean size) in rev-vdW-DF2, 0.50 (55%) in r²SCAN+rVV10, 0.35 (39%) in optB88-vdW and 0.16 (18%) in RPBE. On average rev-vdW-DF2 put the 7 from the gas 0.56 eV (77%) too low, the 5 splittings on the surface 0.29 eV (31%) too low and the 3 recombinations 0.28 eV (22%) too high. In rev-vdW-DF2, 29 differences between them of over 0.2 eV (0.87 on average) were 58% off, and 86% had the right sign. So rev-vdW-DF2 missed our pass mark (0.2 eV and 25%, with differences under 50% off and 85% right in sign). RPBE met it. Trends between faces are barely tested. No measured case had a halogen, a precursor or a large ligand, or was on Mo or a silicide.", "A random 162 steps were searched again on PET-MAD alone, about three times as hard and from another seed. In rev-vdW-DF2 its top was over 0.1 eV lower (about 14% of a typical barrier) in 24, and that much higher in 11. Only 10 of the lower ones were converged saddles that lead to the products, and those were at most 0.5 eV lower.", "As a test of the program alone, VASP made r²SCAN+rVV10 single points on the same structures for 1099 steps of smaller fragments without spin. Its barriers differed from our DFT code's by a mean 0.004 eV (0.6% of their mean size), and by at most 0.03."], "outcome": "The top is a saddle that was converged on DFT's forces, with a negative curvature along its mode. DFT relaxations from its two sides gave the structures before and after it. Those could stop at 0.05 eV/Å, so either may be a shelf and no true minimum.", "top_above_the_reactants_eV": {"rev-vdW-DF2": 1.36, "r²SCAN+rVV10": 1.4, "optB88-vdW": 1.42, "RPBE": 1.42, "range": "0.06 eV, 4% of their mean size (0.06 eV without RPBE)"}, "reaction_energy_eV": {"rev-vdW-DF2": 0.26, "r²SCAN+rVV10": 0.15, "optB88-vdW": 0.32, "RPBE": 0.34, "range": "0.19 eV, 71% of their mean size (0.17 eV without RPBE)", "signs": "agree"}, "rates": {"about": "By transition-state theory, at kT/h over the highest in free energy of the top and the two sides, with no tunnelling, diffusion or count of equivalent paths. Where two fragments meet, a constant is per site, and is to be multiplied by both coverages. The adsorbate's atoms vibrate harmonically on a rigid slab, with imaginary modes and those under 50 cm⁻¹ raised to that, which understates the entropy of what is loosely bound.", "°C": [200, 300, 400], "forward": {"rev-vdW-DF2_zero_point_change_to_the_top_eV": -0.14, "rev-vdW-DF2_prefactor_over_the_top_at_300_°C_per_s": "1.1e+13", "log10_rate_constant_per_s": {"rev-vdW-DF2": [0.0, 2.4, 4.0], "r²SCAN+rVV10": [-0.4, 2.0, 3.7], "optB88-vdW": [-0.6, 1.8, 3.6], "RPBE": [-0.6, 1.8, 3.5], "range": [0.6, 0.6, 0.5], "range_without_RPBE": [0.6, 0.6, 0.4]}}, "backward": {"rev-vdW-DF2_zero_point_change_to_the_top_eV": -0.14, "rev-vdW-DF2_prefactor_over_the_top_at_300_°C_per_s": "5.1e+12", "log10_rate_constant_per_s": {"rev-vdW-DF2": [2.5, 4.3, 5.6], "r²SCAN+rVV10": [0.9, 3.0, 4.4], "optB88-vdW": [2.5, 4.3, 5.5], "RPBE": [2.7, 4.5, 5.7], "range": [1.8, 1.5, 1.3], "range_without_RPBE": [1.6, 1.3, 1.2]}}}, "in_rev-vdW-DF2": {"apart": {"cyclo[C(CH)CHCHCHCH]*": "C to 2 Rh; C to 1 Rh (×5)", "O*": "O to 3 Rh", "cyclo[C(C)CHCHCHCH]*": "C to 3 Rh; C to 1 Rh (×5)", "OH*": "O to 3 Rh"}, "along_the_path": {"before": {"eV_against_the_top_on_the_structures_mesh": -1.28, "parting_C1–H2_Å": 1.1, "forming_H2–O12_Å": 2.44, "bonded": "C to 2 Rh; C to 1 Rh (×5); O to 3 Rh"}, "top": {"eV_against_the_top_on_the_structures_mesh": 0.0, "parting_C1–H2_Å": 1.43, "forming_H2–O12_Å": 1.24, "bonded": "C to 3 Rh; C to 1 Rh (×5); O to 3 Rh"}, "after": {"eV_against_the_top_on_the_structures_mesh": -0.75, "parting_C1–H2_Å": 3.2, "forming_H2–O12_Å": 0.97, "bonded": "C to 3 Rh; C to 1 Rh (×5); O to 3 Rh"}}, "at_the_top": {"bonds_to_the_slab_Å": {"C1–Rh(s)": [1.96, 2.21, 2.32], "C3–Rh(s)": [2.13], "C4–Rh(s)": [2.2], "C6–Rh(s)": [2.21], "C8–Rh(s)": [2.26], "C10–Rh(s)": [2.12], "O12–Rh(s)": [2.02, 2.13, 2.32]}, "own_bonds_Å": {"C1–C3": 1.45, "C3–C4": 1.45, "C4–C6": 1.47, "C6–C8": 1.43, "C3–C10": 1.5, "C8–C10": 1.47, "H2–O12": 1.24}, "bader_charge_e": -0.96, "bader_charges_e": {"C1": -0.41, "C3": -0.06, "C4": -0.09, "C6": -0.08, "C8": -0.08, "C10": -0.09, "O12": -0.87}, "work_function_eV": {"clean": 5.43, "with_it": 4.7}, "d_band_centre_of_the_bonded_atoms_when_clean_eV": -1.77, "largest_move_of_a_slab_atom_Å": 0.22, "wavenumbers_cm-1": "1645i 120 154 217 258 297 330 344 400 442 449 549 573 627 682 755 764 782 821 857 884 940 954 965 1033 1133 1166 1219 1280 1298 1338 1355 3037 3084 3093 3104", "structure_Å": "C1 0.00 0.00 1.52; H2 0.71 -1.17 1.93; C3 -0.94 0.98 2.02; C4 -2.37 0.80 2.14; H5 -2.85 -0.12 2.47; C6 -3.00 2.13 2.26; H7 -3.98 2.28 2.71; C8 -1.96 3.11 2.23; H9 -2.06 4.12 2.64; C10 -0.65 2.46 2.07; H11 0.23 2.82 2.62; O12 1.19 -2.24 1.53; Rh(s) 1.15 0.63 0.06; Rh(s) -0.32 -1.69 0.13; Rh(s) -1.69 0.62 0.06; Rh(s) -2.98 2.98 0.22; Rh(s) -0.24 2.97 0.06; Rh(s) 2.49 -1.72 0.06; Rh(s) 1.08 -4.03 0.05"}}, "run_times": ["a search for a fragment's poses with the learned potential PET-MAD (75 atoms): 461 s on 16 vCPUs (Intel Xeon).", "a search for a step's saddles with the learned potential PET-MAD (76 atoms): 1,730 s on 16 vCPUs (AMD EPYC).", "rev-vdW-DF2 search for a saddle and its ends in our DFT code, with the learned potential PET-MAD choosing the steps (76 atoms): 749 s on 16 vCPUs (AMD EPYC).", "rev-vdW-DF2 relaxation of a slab in our DFT code (64 atoms): 27 s on 16 vCPUs (AMD EPYC).", "rev-vdW-DF2 single point on a slab in our DFT code, with a search for lower electronic states, 3 runs (64 to 76 atoms): 21 to 264 s each on 16 vCPUs (AMD EPYC).", "r²SCAN+rVV10 single point on a slab in our DFT code, with a search for lower electronic states, 2 runs (64 to 76 atoms): 103 to 176 s each on 16 vCPUs (AMD EPYC).", "optB88-vdW single point on a slab in our DFT code, with a search for lower electronic states, 2 runs (64 to 76 atoms): 43 to 48 s each on 16 vCPUs (AMD EPYC).", "RPBE single point on a slab in our DFT code, with a search for lower electronic states, 2 runs (64 to 76 atoms): 26 to 53 s each on 16 vCPUs (AMD EPYC).", "searches for saddles and their ends with a learned potential, and not DFT (76 atoms): 14 s on one shared H100.", "rev-vdW-DF2 force constants of an adsorbate by finite differences in our DFT code, 2 runs (76 atoms): 437 to 1,648 s each on 16 vCPUs (AMD EPYC, Intel Xeon)."]}